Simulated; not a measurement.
{"formula": "Sc8Hf2Zr", "space_group": "C2/m", "property": "relaxed structure and formation energy", "method": {"name": "r²SCAN", "program": "dft", "known_error": "On alloys and other crystals with few anions or none in our tests, it missed measured formation enthalpies by 0.05 eV per atom and volumes by 1.5% on average. Its competing phases and elements may have used any of our builds. Put on one zero, their energies agreed within 0.13 meV per atom in nine of ten, but about one magnetic run in fifty ended in another state."}, "notes": ["A learned potential took the relaxation's first steps, and DFT finished it. No distortion of lower symmetry was looked for, except any that an order of spins or orbitals brings, so the crystal may be unstable against one.", "The values with spin–orbit coupling rest on a further run, with no atom moved and the spins started along c. All the others leave it out.", "The hull is built from a list of measured and predicted phases of these elements, in the same method. Most of those were relaxed by a learned potential and then loosely by DFT, which in a few left the potential's cell as it was.", "In our tests the cohesive energies of 22 transition metals missed by 0.4 eV per atom on average, and a compound carries its elements' errors in proportion.", "The states at the Fermi level are averaged over about 0.1 eV.", "A label such as Sc1 counts that element's sites, in the structure's order.", "The formation energy is relative to hcp Sc (ferromagnetic in r²SCAN, unlike the real metal; the moments lower that metal by about 40 meV per Sc atom), hcp Hf and ω-Zr (lower in r²SCAN than its usual form).", "Our list of phases has no other structure of this formula, so none was compared."], "caution": "Some of these results are doubtful; see the notes after them.", "structure": {"cell": {"a": 16.607, "b": 4.616, "c": 7.168, "beta": 104.68}, "sites": [["Sc", "4i", 0.0863, 0, 0.4536], ["Sc", "4i", 0.1766, 0, 0.9041], ["Sc", "4i", 0.2759, 0, 0.3603], ["Sc", "4i", 0.3683, 0, 0.8278], ["Hf", "4i", 0.4573, 0, 0.275], ["Zr", "2a", 0, 0, 0]], "relaxed_in": "r²SCAN", "before_relaxation": {"source": "a calculated one from the Alexandria database", "space_group": "C2/m", "cell": {"a": 16.539, "b": 4.544, "c": 7.19, "beta": 104.99}, "sites": [["Sc", "4i", 0.0868, 0, 0.4529], ["Sc", "4i", 0.1764, 0, 0.9036], ["Sc", "4i", 0.2753, 0, 0.3623], ["Sc", "4i", 0.3691, 0, 0.8262], ["Hf", "4i", 0.456, 0, 0.2735], ["Zr", "2a", 0, 0, 0]]}}, "values": {"formation_energy_eV_per_atom": 0.083, "energy_above_hull_meV_per_atom": 88, "cohesive_energy_eV_per_atom": 4.52, "band_gap_eV": 0.0, "states_at_fermi_level_per_eV_per_atom": 1.13, "unenhanced_sommerfeld_coefficient_mJ_per_K2_per_mol_of_atoms": 2.67, "density_g_per_cm3": 5.05, "volume_Å3_per_atom": 24.16, "magnetic_order": "antiferromagnetic", "kind_of_order_is_decided_in_this_method": true, "net_moment_μB_per_formula_unit": 0.0, "formation_energy_with_spin_orbit_eV_per_atom": 0.081, "band_gap_with_spin_orbit_eV": 0.0, "states_at_fermi_level_with_spin_orbit_per_eV_per_atom": 1.15, "dimensions_of_bonding": 3, "is_polar": false, "nearest_neighbours_Å": {"Sc–Sc": 3.1, "Sc–Hf": 3.16, "Sc–Zr": 3.18}, "neighbours": {"Sc1": "7 Sc at 3.10 to 3.38 Å, 4 Hf (2 at 3.19 and 2 at 3.22 Å) and 1 Zr at 3.20 Å [cuboctahedron]", "Sc2": "1 Zr at 3.18 Å, 9 Sc at 3.20 to 3.39 Å and 2 Hf at 3.24 Å [cuboctahedron]", "Sc3": "11 Sc at 3.21 to 3.38 Å and 1 Hf at 3.22 Å [cuboctahedron]", "Sc4": "2 Hf at 3.16 and 3.17 Å, 2 Zr at 3.20 Å and 8 Sc at 3.21 to 3.36 Å [cuboctahedron]", "Hf": "9 Sc at 3.16 to 3.24 Å, 1 Hf at 3.18 Å and 2 Zr at 3.23 Å [cuboctahedron]", "Zr": "8 Sc (2 at 3.18 and 6 at 3.20 Å) and 4 Hf at 3.23 Å [cuboctahedron]"}, "lowest_mixture_of_other_formulas": [{"formula": "Sc", "share_of_atoms": 0.7}, {"formula": "ScHf5", "space_group": "P-62m", "share_of_atoms": 0.164, "formation_energy_eV_per_atom": -0.006, "structure_is_from": "the Materials Project"}, {"formula": "HfZr2", "space_group": "P6/mmm", "share_of_atoms": 0.136, "formation_energy_eV_per_atom": -0.03, "structure_is_from": "OQMD"}], "energy_above_that_mixture_meV_per_atom": 88}, "notes_on_the_results": {"notes": ["DFT often gives a metal weak moments that the real one lacks, so this one's may not be real."]}, "run_times": {"relaxation_and_ground_state": ["The learned potential PET-MAD, first guess at the structure, which DFT may not use (11 atoms): 12 s on 4 vCPUs (AMD EPYC).", "r²SCAN single point, 2 runs (11 atoms): 17 s (135 k-points, light settings) and 60 s (48 k-points, spin-polarised) on 4 vCPUs (AMD EPYC).", "r²SCAN single point, 15 runs (spin-polarised): from 18 s (11 atoms, 135 k-points, light settings) to 2.2 min (22 atoms, 64 k-points, light settings) on 16 vCPUs (AMD EPYC), summing to 17 min.", "r²SCAN relaxation, 2 runs (11 atoms, 160 k-points, spin-polarised): 67 s (5 steps) and 99 s (6 steps) on 16 vCPUs (AMD EPYC).", "r²SCAN single point with band energies (11 atoms, 405 k-points, bands at 254 k-points, spin-polarised): 2.4 min on 16 vCPUs (AMD EPYC).", "r²SCAN single point with density of states (11 atoms, 80 k-points, 640-point k-mesh for the density of states, spin-polarised): 56 s on 16 vCPUs (AMD EPYC).", "r²SCAN+SOC single point with density of states (11 atoms, 80 k-points, 640-point k-mesh for the density of states): 7.1 min on 16 vCPUs (Intel Xeon).", "Together these used 8.2 vCPU-hours."]}}